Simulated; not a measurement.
{"formula": "KBH4", "space_group": "P4_2/nmc", "property": "a structure, formation energy and energy above competing phases from up to four learned potentials", "method": {"name": "a look by learned potentials, starting from the crystal as relaxed in r²SCAN", "program": "UPET 0.3.1; MACE 0.3.16; ASE 3.30", "run_in": "the learned potential PET-MAD", "as_run": ["Learned potentials relaxed the crystal again, with its symmetry kept, so the structure and all values here come from their relaxations and not from DFT's. They give no moments and no gap. This is PET-MAD's structure."], "in_general": "Up to four learned potentials, and not DFT, relax the crystal, its elements and its likeliest competing phases: PET-MAD 1.6 and PET-OMATPES, which learned r²SCAN, and PET-OMat and MACE-MPA-0, which learned PBE. The first that suits it gives the values. None has dispersion or tells magnetic orders apart. For nine in ten dense, nonmagnetic crystals, volume was within 1% of r²SCAN's, and energy above competing phases within 25 meV per atom. ASE relaxes each structure, and our own scripts compare their energies. A gas is taken as a solid, with a fixed correction to r²SCAN's gas in the potentials that learned that functional.", "caveats": ["At room temperature it is cubic, with its BH₄ ions oriented at random. This is the ordered tetragonal form that it takes when cold."]}, "notes": ["potential | learned from | space group | volume (Å³ per atom) | formation energy (eV per atom) | height above the lowest mixture (meV per atom) | height above the formula's lowest other listed structure (meV per atom)", "Fixed settings of the potentials' relaxations of a crystal and its competing phases, unless a run says otherwise: BFGS moves the atoms and the cell together, in steps of up to 0.15 Å, until the forces are under 0.003 eV/Å or ten energies in a row lie within 0.04 meV per atom. It stops after 300 steps, or fewer in a cell of over 20 atoms, and has then settled only if its energy moved by under 2 meV per atom in the last fifth of those steps."], "structure": {"origin_choice": 2, "cell": {"a": 4.676, "c": 6.555}, "sites": [["K", "2a", 0.75, 0.25, 0.75], ["B", "2b", 0.75, 0.25, 0.25], ["H", "8g", 0.25, 0.5362, 0.6423]], "relaxed_in": "r²SCAN", "starting_structure": "a measured one, of the deuterated compound, from the Crystallography Open Database"}, "values": {"volume_in_a_learned_potential_at_its_own_relaxed_structure_in_Å³_per_atom": 11.85, "formation_energy_in_a_learned_potential_at_its_own_relaxed_structures_in_eV_per_atom": -0.465, "energy_above_competing_phases_in_a_learned_potential_at_its_own_relaxed_structures_in_meV_per_atom": -134}, "notes_on_the_results": {"notes": ["Learned potentials relaxed the crystal again, with its symmetry kept, so the structure and all values here come from their relaxations and not from DFT's. They give no moments and no gap. This is PET-MAD's structure.", "Relaxed KBH₄: space group P4_2/nmc, 12 atoms in the primitive cell, 11.85 Å³ per atom, 1.26 g/cm³", "{\"group\": \"P4_2/nmc\", \"origin\": 2, \"cell\": {\"a\": 4.664, \"c\": 6.541}, \"sites\": [[\"K\", \"2a\", 0.75, 0.25, 0.75], [\"B\", \"2b\", 0.75, 0.25, 0.25], [\"H\", \"8g\", 0.25, 0.536, 0.6422]]}", "Neighbours: K has 12 H (4 at 2.75 and 8 at 2.78 Å). B has 4 H at 1.22 Å. H has 1 B at 1.22 Å and 3 K (1 at 2.75 and 2 at 2.78 Å).", "PET-MAD | r²SCAN | P4_2/nmc | 11.85 | −0.465 | −134 | 0", "PET-OMATPES | r²SCAN | P4_2/nmc | 11.95 | −0.469 | −129 | −1", "PET-OMat | PBE | P4_2/nmc | 12.57 | −0.390 | −110 | −1", "MACE-MPA-0 | PBE | P4_2/nmc | 12.34 | −0.387 | −96 | −2", "Each potential's energies are on its own scale. It relaxed the elements too, and the listed phases that were likeliest to compete: 4 compounds of other formulas and one other structure of this formula. In PET-MAD the energy above these competing phases is −134 meV per atom, which is the height above the mixture. The crystal lies within 5 meV per atom of the lowest other listed structure in that potential, which counts as a tie.", "In each potential, the lowest mixture is 68% K₃(BH₄)₂ (from Alexandria, space group R-3m), 19% elemental H (based on a solid in space group Cmce) and 14% K₂B₁₂H₁₂ (from the Materials Project, space group Fm-3), by atoms. In each potential, the formula's lowest other listed structure is KBH₄ (space group Pnma).", "Relaxing the crystal took 8 steps in PET-MAD, 9 steps in PET-OMATPES (from PET-MAD's result), 10 steps in PET-OMat and 18 steps in MACE-MPA-0."]}, "run_times": {"this_calculation": ["The learned potentials MACE-MPA-0, PET-MAD, PET-OMat and PET-OMATPES, relaxation in each, 12 runs: from 18 s (12 atoms) to 87 s (24 atoms) on 4 vCPUs (AMD EPYC), summing to 7.8 min."]}}